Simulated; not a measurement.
{"formula": "Au5SnGe", "space_group": "P4/mmm", "property": "optical response and colour of a metal", "method": {"name": "r²SCAN", "program": "dft", "known_error": "In our tests on 21 metals, its reflectance near 633 nm missed the measured one by 4 percentage points in the median, but by 19 to 28 in copper, TiN and AuAl₂, and in an earlier test by 38 in VN."}, "notes": ["The spectrum is that of independent particles, without local fields or spin–orbit coupling. The free electrons' damping isn't calculated, but taken as 0.1 eV. The transitions between bands are smeared by 0.1 eV, and their lifetimes, which would smooth peaks and dips, are left out.", "A reflectance is a flat surface's at normal incidence, and the colour is that of its mirror reflection in daylight. They and ε are means over polarisations. The film is free-standing and has that mean ε, and the sunlight is AM1.5G. The sphere is far smaller than the wavelength, and a value for a range is a mean over photon energy.", "r²SCAN puts the filled d bands of Au too high, so any transitions from them begin too low, in a true metal by some tenths of an eV.", "The lowest plasmon is taken as the first energy at which ε₁ rises through zero with an ε₂ under 2, or under 5 if that zero is sharp. The strongest peak of energy loss can lie far higher. Over 8 eV ε₁ often grazes zero, so the plasmon can be many eV wide, and another zero could have counted. Its energy hasn't been tested against measurement."], "values": {"unscreened_plasma_energy_of_free_electrons_eV": 6.22, "least_unscreened_plasma_energy_over_polarisations_eV": 5.22, "polarisation_of_plasmon_and_onset": "across c", "lowest_plasmon_eV": 11.36, "interband_onset_eV": null, "reflectance_percent": {"450 nm": 62, "550 nm": 66, "633 nm": 69, "650 nm": 70}, "permittivity_at_633_nm": {"ε1": -12, "ε2": 22}, "interband_ε2": {"0.5 eV": 58, "0.75 eV": 52, "1 eV": 43, "1.25 eV": 32, "1.5 eV": 30, "2 eV": 21, "3 eV": 13, "5 eV": 4.8}, "plasmonic_quality_−ε1/ε2_at_633_nm": 0.58, "colour_CIELAB": {"L*": 85, "a*": 0, "b*": 3, "C*": 3}, "sunlight_absorbed_by_an_opaque_piece_percent": 30, "daylight_through_a_10_nm_film_percent": 20, "width_of_hyperbolic_range_eV": 0.0, "absorption_of_a_small_sphere_in_water_um2_per_um3": {"400 to 700 nm": 15, "700 to 1350 nm": 3.5}, "mean_interband_ε2_from_800_to_2500_nm": 42}, "structure": {"cell": {"a": 4.427, "c": 6.88}, "sites": [["Au", "1a", 0, 0, 0], ["Au", "4i", 0, 0.5, 0.2855], ["Sn", "1c", 0.5, 0.5, 0], ["Ge", "1b", 0, 0, 0.5]], "relaxed_in": "r²SCAN", "starting_structure": "a calculated one from the Alexandria database"}, "ground_state": {"method": "r²SCAN", "program": "dft", "energy_above_hull_meV_per_atom": 97, "magnetic_order": "none"}, "notes_on_the_results": {"notes": ["The free electrons' plasma energy is 6.22 eV (6.7 across c and 5.2 along c). The plasmon is given for light polarised across c, where the crystal conducts best. With the transitions between bands, the lowest plasmon lies at 11.36 eV, where that polarisation's ε₁ rises through zero and ε₂, with the free electrons' part, is 1.8.", "For light polarised across c, the ε₂ of the transitions between bands is already over 1 at 0.3 eV, the lowest energy that is looked at, so no onset is given. A clear window, in which it stays under 1 just above the plasmon, is looked for only where the plasmon lies under 5 eV.", "The absorption of a small sphere of it in water has no strong, clear peak between 0.5 and 5 eV, but rises to 99 μm² per μm³ by 5 eV. The sphere's plasmon needs ε₁ near −3.5 and a small ε₂."]}, "run_times": {"this_property": ["r²SCAN single point with independent-particle optics (7 atoms, 490 k-points, 245-point k-mesh for the optics, 103 bands, k·p interpolation between the k-points): 47 s on 4 vCPUs (AMD EPYC)."]}}